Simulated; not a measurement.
{"subject": "4H-SiC with Ge on 0.781% of the Si sites (3.8×10²⁰ cm⁻³)", "series": ["Dopants on 0.781% of the Si sites of 4H-SiC (3.8×10²⁰ cm⁻³)", "Ge on Si in 4H-SiC"], "host": {"name": "4H-SiC", "space_group": "P6_3mc", "conventional_vectors_ang": {"a": [1.539, -2.665, 0.0], "b": [-3.078, 0.0, 0.0], "c": [0.0, 0.0, -10.077]}, "about": "Its lattice was relaxed beforehand in our DFT code, with r²SCAN.", "conduction_edge_at": "M", "valence_edge_at": "Γ"}, "cell": {"about": "One neutral dopant in a periodic cell with the undoped lattice, so the dopants form an ordered array, all of them substitutional, with no pairs, clusters or compensating defects. It doesn't show whether so much can be dissolved, or how much of it would be active in a real sample. In particular, one neutral dopant can't form a negative DX centre by taking another's electron.", "formula": "Si127C128Ge", "nearest_dopants_apart_ang": 12.3, "vectors_ang": [[12.311, 0.0, 0.0], [-6.156, 10.662, 0.0], [0.0, 0.0, 20.154]]}, "structure": {"method": "r²SCAN in VASP 6.6.1 (our patched build), on a k-mesh of 3×3×3, through Γ, with our own optimiser. PBEsol first relaxed 12 starts with no symmetry in a cell of 72 atoms: the dopant on each of the 2 distinct sites, and on the best one or two, with its neighbours moved out or in, with a bond broken in either of two ways, and shaken. r²SCAN then relaxed the lowest few there, each with the symmetry that it nearly had, and the best once more with no symmetry and a bond stretched. The lowest, and up to three others that might be lower at this concentration, were then relaxed in this cell. A form with less symmetry is taken only if it's lower by about 0.03 eV. In r²SCAN, a dopant whose valence differs from the replaced atom's began with a moment, and unless one is given lost it, or was lower without it. A hybrid's own relaxation, which wasn't run, might trap a carrier that this leaves free.", "site": "Si 2b, beside 4 C (hexagonal)", "point_group": "3m", "keeps_the_site's_symmetry": true, "dopant's_move_ang": 0.0, "bonds_ang": ["C 1.957", "C 1.957", "C 1.957", "C 1.966"], "the_replaced_atom's_bonds_ang": ["C 1.886", "C 1.886", "C 1.886", "C 1.895"], "atoms_near_the_dopant_ang": ["Ge 0.000 0.000 0.000", "C 1.596 0.922 -0.657", "C -1.596 0.922 -0.657", "C 0.000 -1.843 -0.657", "C 0.000 0.000 1.966", "Si -1.549 2.676 -0.004", "Si 1.543 -2.680 -0.004", "Si 3.092 0.003 -0.004", "Si 1.549 2.676 -0.004", "Si -3.092 0.003 -0.004", "Si -1.543 -2.680 -0.004", "Si 1.545 0.892 2.534", "Si -1.545 0.892 2.534", "Si 0.000 -1.785 2.534", "Si 1.548 0.894 -2.534", "Si -1.548 0.894 -2.534", "Si 0.000 -1.788 -2.534", "C 0.000 3.554 -0.633", "C 3.077 -1.777 -0.633", "C -3.078 -1.777 -0.633", "C -1.540 2.665 1.893", "C 1.538 -2.666 1.893", "C 3.078 0.001 1.893", "C 1.539 2.665 1.893", "C -3.078 0.001 1.893", "C -1.538 -2.666 1.893", "C 1.539 -0.889 -3.147", "C 0.000 1.777 -3.147", "C -1.539 -0.889 -3.147"], "other_forms": [{"energy_over_it_eV": 0.03, "site": "Si 2a, beside 4 C (quasi-cubic)", "point_group": "3m", "keeps_the_site's_symmetry": true, "dopant's_move_ang": 0.01, "bonds_ang": ["C 1.954", "C 1.954", "C 1.954", "C 1.959"]}], "notes": ["Another site or form lies close, and the other methods might prefer it."]}, "lattice_strain": {"method": "r²SCAN in VASP 6.6.1 (our patched build): the doped cell's stress, less the undoped cell's and corrected for the plane waves' cutoff and the forces left on its atoms, over the host's stiffness. This is the strain that would free the cell, to first order, averaged over the dopant's orientations. It includes the free carriers' own effect. The bands below are at the undoped lattice, and the gap's further change is the undoped host's under this strain, in r²SCAN.", "known_error": "Against measured lattices, for 17 dopants in Si, Ge, diamond, GaAs, GaSb and two oxides, the median error in the strain over the dopants' density was 0.25 Å³, or 9%, with every sign right, which passed our check. In those oxides, Nb's in SrTiO₃ was 1% too large, and Sn's in In₂O₃ 37% too small. It has no layered host.", "mean_linear_strain_percent": 0.038, "by_axis_percent": {"across c": 0.038, "along c": 0.038}, "linear_strain_over_the_dopants'_density_ang3": 1.02, "gap's_further_change_eV": -0.001}, "bands": {"method": "Each method is a self-consistent run in VASP 6.6.1 (our patched build) on the structure above, with a Gaussian smearing of 0.08 eV and no spin–orbit coupling. Our own script unfolds its orbitals by projecting them on the host's Bloch states. A doped cell's band edge is where most of the weight of the host's edge state has gone, so the dopant's own states may lie in the gap beyond it. Where the dopant splits degenerate states, an edge or valley is the mean of those that fold onto one k-point of the cell. Changes are from the same cell with no dopant, and an edge's own shift is against the mean potential at the cores of the host's atoms beyond the dopant's neighbours. A share on an atom is that of the weight within all the atoms' spheres. Carriers count as free where over half of their orbital (or 35%, if that gives a whole number of them) lies on the host's few states nearest the edge, or nearly all on its nearest dozen, and the edge itself holds some. Two filled orbitals that share one such state evenly count as one. The plane waves reach 430 eV, with the PAW files C_GW, Ge_d_GW and Si_GW. The array folds host states near the conduction edge onto each other, and the dopant's self-consistent potential mixes them. The scattering potential is the root-mean-square matrix element between those that first become nearly level, about 0.00 eV from the edge and 1.18 Å⁻¹ apart, times the cell's volume. Where a second band is nearly level at the same wavevector, the mean includes the element with it too, which may be zero by symmetry. In the Born approximation the rate of scattering between them goes as its square. It isn't a mobility, and says nothing of scattering between other states. It's left out where the dopant mixes them strongly with further levels.", "known_error": "For 11 isovalent dopants in tetrahedral hosts and In₂O₃, HSE06's change of gap, with the lattice free, always had the measured sign, and a median error of 0.02 eV, or 18% (15 to 34% in the meta-GGAs). It missed our check on the differences between one host's dopants. In our tests on F in ZnO and Al in Si, a cutoff of 620 eV with finer grids moved the meta-GGAs' change of gap, Fermi level and mass by at most 1%. For Al in 54 atoms of Si, a finer k-mesh moved HSE06's by 3%, 1% and under 1%. The array's shape matters. For 147 dopants in two shapes of cell, scaled to one concentration, r²SCAN's change of gap differed by a median of 0.012 eV (28% of it), and for one in ten by over 0.04 eV, or more than its own size.", "r²SCAN, a meta-GGA": {"k_mesh": "3×3×3, through Γ", "spin": "It was run without spin.", "outcome": "It gives no free carriers.", "undoped_gap_eV": 2.605, "gap_change_eV": 0.003, "conduction_edge": {"shift_eV": 0.006, "weight_kept_percent": 99, "on_the_dopant_percent": 0.5}, "valence_edge": {"shift_eV": 0.002, "weight_kept_percent": 100, "on_the_dopant_percent": 0.3}, "gap_between_the_cell's_filled_and_empty_bands_at_the_k_points_run_eV": 2.604, "conduction_band_at_the_level_that_one_electron_for_each_dopant_would_reach": {"slope_over_the_undoped_band's": 0.99, "at_each_pair_of_k_points": [0.98, 0.98, 1.0, 1.0], "with_only_the_seven_nearest_put_down_to_the_array": 0.99, "with_the_array's_own_slowing": 0.99, "weight_kept_percent": 99, "on_the_dopant_percent": 0.4, "on_the_replaced_atom_when_undoped_percent": 0.6}, "scattering_potential_for_electrons_eV_ang3": 4.0}, "TASK, a meta-GGA made for band gaps": {"k_mesh": "3×3×3, through Γ", "spin": "It was run without spin.", "outcome": "It gives no free carriers.", "undoped_gap_eV": 2.955, "gap_change_eV": 0.003, "conduction_edge": {"shift_eV": 0.006, "weight_kept_percent": 100, "on_the_dopant_percent": 0.5}, "valence_edge": {"shift_eV": 0.003, "weight_kept_percent": 100, "on_the_dopant_percent": 0.3}, "gap_between_the_cell's_filled_and_empty_bands_at_the_k_points_run_eV": 2.954, "conduction_band_at_the_level_that_one_electron_for_each_dopant_would_reach": {"slope_over_the_undoped_band's": 0.99, "at_each_pair_of_k_points": [0.98, 0.98, 1.0, 1.0], "with_only_the_seven_nearest_put_down_to_the_array": 0.99, "with_the_array's_own_slowing": 0.99, "weight_kept_percent": 100, "on_the_dopant_percent": 0.4, "on_the_replaced_atom_when_undoped_percent": 0.6}, "scattering_potential_for_electrons_eV_ang3": 4.0}, "LAK, a meta-GGA made for gaps and bonding": {"k_mesh": "3×3×3, through Γ", "spin": "It was run without spin.", "outcome": "It gives no free carriers.", "undoped_gap_eV": 3.008, "gap_change_eV": 0.003, "conduction_edge": {"shift_eV": 0.005, "weight_kept_percent": 99, "on_the_dopant_percent": 0.5}, "valence_edge": {"shift_eV": 0.003, "weight_kept_percent": 100, "on_the_dopant_percent": 0.4}, "gap_between_the_cell's_filled_and_empty_bands_at_the_k_points_run_eV": 3.007, "conduction_band_at_the_level_that_one_electron_for_each_dopant_would_reach": {"slope_over_the_undoped_band's": 0.99, "at_each_pair_of_k_points": [0.98, 0.98, 1.0, 1.0], "with_only_the_seven_nearest_put_down_to_the_array": 0.99, "with_the_array's_own_slowing": 0.99, "weight_kept_percent": 100, "on_the_dopant_percent": 0.4, "on_the_replaced_atom_when_undoped_percent": 0.6}, "scattering_potential_for_electrons_eV_ang3": 4.0}, "no_result": {"HSE06": "It wasn't run in this cell."}, "agreement": "The methods agree on the number of free carriers. At the undoped lattice the gap changes by no more than 0.01 eV in r²SCAN, TASK and LAK."}, "run_times": ["PBEsol relaxation of a doped cell in VASP, 12 runs (72 atoms): 155 to 446 s each on 8 vCPUs (AMD EPYC, Intel Xeon).", "r²SCAN relaxation of a doped cell in VASP, 2 runs (72 atoms): 607 to 633 s each on 16 vCPUs (AMD EPYC).", "r²SCAN relaxation of a doped cell in VASP, 3 runs (72 to 256 atoms): 1,098 to 5,702 s each on 32 vCPUs (AMD EPYC).", "r²SCAN bands of the doped cell in VASP (256 atoms): 2,471 s on 32 vCPUs (AMD EPYC).", "r²SCAN bands of the undoped cell in VASP (256 atoms): 3,267 s on 32 vCPUs (Intel Xeon).", "TASK bands of the doped cell in VASP (256 atoms): 3,977 s on 32 vCPUs (AMD EPYC).", "TASK bands of the undoped cell in VASP (256 atoms): 3,277 s on 32 vCPUs (AMD EPYC).", "LAK bands of the doped cell in VASP (256 atoms): 3,345 s on 32 vCPUs (Intel Xeon).", "LAK bands of the undoped cell in VASP (256 atoms): 4,668 s on 32 vCPUs (Intel Xeon).", "r²SCAN stress of the doped cell in VASP (256 atoms): 3,377 s on 32 vCPUs (AMD EPYC).", "r²SCAN stress of the undoped cell in VASP (256 atoms): 3,316 s on 32 vCPUs (AMD EPYC)."]}